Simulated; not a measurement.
{"series": "Si in place of Al at the dislocations of AlP", "what_changes": "the dislocation", "about": "These values are gathered from the members' own records, and the series may have further members that aren't given here. A pair of members is compared in the methods that have both. The methods disagree on it if two put it in opposite orders, each by more than any stated margin, and it's otherwise too close to tell if one is within that margin. Signs are counted likewise. A percentage is null where the mean size is within the margin. Agreement between methods doesn't show that they're right.", "quantities": [{"quantity": "the binding energy at the best place found, with the Fermi level at mid-gap unless a note says otherwise, in eV (positive for attraction)", "methods_and_checks": ["Plane-wave PAW DFT, on periodic arrays of dislocations 1 to 4 nm apart. r²SCAN relaxed the structures, and the other methods are single points. This kind of calculation missed its small check against measurements. In Si, r²SCAN binds neutral O 44% and neutral B 90% more strongly than measured, and neutral Au 53% more weakly, though measurements average over sites. A weaker check of sites, mostly against images of nitride alloys, passed with 9 of 10: in eight cases in GaN, AlN and diamond (four from one experiment) r²SCAN puts the solute on the observed side of the core, as its size alone would, and in GaN it picks the dislocation that gathers more Al, but not the one that gathers more Mg. Binding energies in other hosts, and the charge levels, are unchecked."], "members": [{"member": "30° Shockley partial (Al core)", "note": "Its charge is +1 at the core and +1 in the perfect crystal. Its Fermi level is 55% of the way up the gap. In HSE06 the clean cell would itself take up charge at that Fermi level, so the neutral line isn't the true reference there. Its record lists other doubts.", "r²SCAN": 1.15, "HSE06": 1.12, "dielectric-dependent r²SCAN hybrid": 1.18}, {"member": "30° Shockley partial (P core)", "note": "Its charge is +1 at the core and +1 in the perfect crystal. In r²SCAN the clean cell would itself take up charge at that Fermi level, so the neutral line isn't the true reference there. Its record lists other doubts.", "r²SCAN": 0.09, "HSE06": 0.09, "dielectric-dependent r²SCAN hybrid": 0.09}], "agreement": {"margin": 0.03, "all methods": {"on_each_member's_sign": {"agree": 2, "disagree": 0}, "on_each_pair's_order": {"agree": 1, "disagree": 0}}, "HSE06 against r²SCAN": {"on_each_member's_sign": {"agree": 2, "disagree": 0}, "on_each_pair's_order": {"agree": 1, "disagree": 0}, "mean_difference": -0.015, "mean_absolute_difference_as_percent_of_the_mean_size": 2.4, "mean_absolute_difference_in_changes_between_members_as_percent_of_their_mean_size": 2.8}, "dielectric-dependent r²SCAN hybrid against r²SCAN": {"on_each_member's_sign": {"agree": 2, "disagree": 0}, "on_each_pair's_order": {"agree": 1, "disagree": 0}, "mean_difference": 0.015, "mean_absolute_difference_as_percent_of_the_mean_size": 2.4, "mean_absolute_difference_in_changes_between_members_as_percent_of_their_mean_size": 2.8}}}]}